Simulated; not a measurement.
{"formula": "Ba2BiSbS5", "space_group": "Cmc2_1", "property": "Bader charges", "method": {"name": "r²SCAN+rVV10, with Bader's analysis of the density", "program": "our DFT code", "known_error": "In our tests on over 100 crystals, our DFT code's and VASP's mean charges of an element differed by 0.01 e in the median, and by about 0.3 e at most, in perchlorates, where our DFT code's match a calculation with all the electrons."}, "notes": ["Sites are numbered by element in the order of the structure's list, and are given only where an element's atoms differ by 0.05 e or more.", "A Bader charge is not an oxidation state: in a salt it's usually smaller, and in an alloy it also counts how the atoms share the space.", "Our own script averages the atoms' charges, and gives any maximum of the density on a bond between two like atoms of a non-metal or metalloid to those atoms.", "The values leave out spin–orbit coupling.", "The remaining notes are on the crystal's structure and ground state.", "Without spin–orbit coupling, the gap in r²SCAN+rVV10 of a compound of Pb, Bi or Po can be far wider than the real one, as it is in PbTe and Bi₂Te₃.", "With spin–orbit coupling a gap in r²SCAN+rVV10 is usually too narrow, so it needn't be nearer the real one than the gap without."], "structure": {"cell": {"a": 4.315, "b": 18.139, "c": 12.828}, "sites": [["Ba", "4a", 0, 0.1047, 0], ["Ba", "4a", 0, 0.1341, 0.3746], ["Bi", "4a", 0, 0.2177, 0.6565], ["Sb", "4a", 0, 0.4589, 0.226], ["S", "4a", 0, 0.0631, 0.6121], ["S", "4a", 0, 0.2763, 0.0161], ["S", "4a", 0, 0.329, 0.3052], ["S", "4a", 0, 0.3643, 0.6854], ["S", "4a", 0, 0.4931, 0.9147]], "relaxed_in": "r²SCAN+rVV10", "starting_structure": "a calculated one from the Alexandria database"}, "values": {"mean_charges_e": {"Ba": 1.5, "Bi": 1.33, "Sb": 1.19, "S": -1.1}, "charges_of_unlike_sites_e": {"S1": -0.97, "S2": -1.12, "S3": -1.05, "S4": -1.21, "S5": -1.16}, "mean_basin_volumes_Å3": {"Ba": 26.7, "Bi": 22.8, "Sb": 23.4, "S": 30.3}}, "ground_state": {"method": "r²SCAN+rVV10", "program": "our DFT code", "energy_above_hull_meV_per_atom": 75, "magnetic_order": "none"}, "run_times": {"this_property": ["Our DFT code, r²SCAN+rVV10 single point with Bader charges (18 atoms, 80 k-points): 17 s on 16 vCPUs (AMD EPYC)."]}}